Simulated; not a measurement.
{"title": "The binding of Ni–C pairs in Cu", "host": {"structure": "face-centred cubic", "space_group": "Fm-3m (225)", "sites_in_the_supercell": 108, "its_shortest_side_Å": 10.7}, "method": "Plane-wave PAW DFT in VASP 6.6.1, at 0 K and with no zero-point energy, in one periodic supercell of the ideal crystal. The learned potential PET-MAD proposed starts, and r²SCAN relaxed them. PBEsol and RPBE are single points on those structures, scaled to each one's own volume, and might themselves prefer others. All three share r²SCAN's corrections for a denser k-mesh and for elastic images. Relaxations were at a fixed lattice, at 420 eV on a 2×2×2 shifted mesh. The pairs' began shaken, and any symmetry that they nearly ended with was then made exact. The guests' values are from final single points at 500 eV, on a 4×4×4 shifted mesh, with Gaussian smearing of 0.2 eV extrapolated to none. The denser mesh is 6×6×6 shifted, with r²SCAN's density held, so VASP warns of its stress and forces, which aren't used. The potential relaxed 33 placings of the pair, and r²SCAN 3 of those: the nearest few, and the potential's lowest. So a lower form, or a bound one further apart, can have been missed. Sites are compared without the correction for images, with a replaced atom going to the bulk. Alone, Ni was relaxed with spin. No lone moment over 0.15 μB lasted, so the pairs were first relaxed without spin, and their final points started with moments of one sign. A run with spin began with a few cycles of PBEsol+U, which aren't meant to converge, so that its moments started full. No value has a U.", "definitions": "A binding energy is the total energy of the two lone guests' cells, less that of the pair's cell and the perfect one, so it's positive where they attract. It's corrected for each cell's elastic energy with its periodic images, by point dipoles in an anisotropic continuum, from r²SCAN's stresses and stiffness in all three methods. Each guest is on the site that r²SCAN found lowest for it alone, of those listed as tried, and may shift in a pair. Only the lowest place of each sort is given, and another, such as a second kind of void, can lie within 0.03 eV. The host lacks only the atoms that the guests replace. No further vacancy, antisite or third guest takes part, and nothing precipitates, though any of those may lie far lower. Spins are collinear, with no spin–orbit coupling. A relaxation volume is that by which the free crystal would swell, and a moment is that in the atom's own sphere. A guest's neighbours are the host's atoms up to 0.35 Å beyond its nearest. A lone guest's offset of under 0.1 Å from its site may only be left from a shaken start.", "lab_check": "Pairs of a substitutional and an interstitial guest missed our mark against measurements. For O with Ti, V and Ta in Nb, r²SCAN binds too weakly by 0.19, 0.14 and 0.24 eV (27, 25 and 80%), so its mean error is 37% of their mean binding, where the mark was 30%. The signs and the order are right. Those measurements (Lauf and Altstetter, Acta Metall. 27, 1979) rest on a model of trapping in alloys of a few per cent. No other host, and no interstitial but O, was checked.", "known_errors": "The cell's size is probably the largest error. Going from 108 to 256 atoms moved r²SCAN's binding energy of the closest pair by 0.004 eV (2%) for Al–Al in Cu and 0.005 (10%) for Cu–Cu in Al, but by 0.08 (48%) for Ti–O in Al, whose greatest fell by 0.06 (60%). So one of under about 0.1 eV may be the cell's, even where the methods agree. Relaxing at the coarser settings can leave 0.02 eV, which is 20% of a weak binding of 0.1 eV. In five cases, denser meshes moved r²SCAN's by up to 0.024 eV (at most 14% of a case's largest), and the other two methods', with the shared correction, by up to 0.04 (at most 42%). In two, a higher cutoff with harder datasets moved them by up to 0.008 eV (5%). Those tests moved a lone guest's relaxation volume by up to 1.3 Å³ (20%). A harder search with the same potential, from another seed, found no lower pair in 6 of 6 cases. All these tests were in Al or Cu, but for one of the self-consistent mesh in Mo. Halving the smearing moves a binding energy by 0.005 eV on average (5% of a weak one), and by up to 0.025. No second code has repeated these values.", "host's_volume_per_atom_Å³": {"r²SCAN": 11.39, "PBEsol": 11.31, "RPBE": 12.41}, "lone_guests_in_r²SCAN": {"Ni": {"site": "in place of Cu", "neighbours_Å": "12 Cu at 2.52", "off_its_site_Å": 0.0, "Bader_charge": -0.06, "moment_μB": 0.0, "relaxation_volume_Å³": -1.1, "principal_elastic_dipoles_eV": [-1.1, -1.1, -1.1]}, "C": {"site": "between the sites", "other_sites_tried_eV_above_it": {"off-centre in a vacancy of Cu": 0.98}, "neighbours_Å": "6 Cu at 1.91", "Bader_charge": -0.93, "relaxation_volume_Å³": 9.6, "principal_elastic_dipoles_eV": [9.8, 9.8, 9.8]}}, "pairs": [{"distance_Å": 1.78, "binding_energy_eV": {"r²SCAN": 0.527, "PBEsol": 0.508, "RPBE": 0.489}, "of_which_the_corrections_eV": {"for_images": -0.006, "to_the_densest_mesh": -0.039}, "r²SCAN": {"shared_neighbours": 4, "change_in_relaxation_volume_Å³": -0.2, "host's_largest_move_Å": 0.13, "Ni": {"neighbours_Å": "4 Cu at 2.48, 4 Cu at 2.55, 4 Cu at 2.68", "off_its_site_Å": 0.09, "Bader_charge": 0.1, "moment_μB": 0.0}, "C": {"neighbours_Å": "4 Cu at 1.91, 1 Cu at 1.94", "Bader_charge": -0.9, "moment_μB": 0.0}}}, {"distance_Å": 3.13, "binding_energy_eV": {"r²SCAN": -0.044, "PBEsol": -0.043, "RPBE": -0.042}, "of_which_the_corrections_eV": {"for_images": -0.005, "to_the_densest_mesh": -0.026}, "r²SCAN": {"shared_neighbours": 3, "change_in_relaxation_volume_Å³": -0.1, "host's_largest_move_Å": 0.12, "Ni": {"neighbours_Å": "3 Cu at 2.49, 6 Cu at 2.53, 3 Cu at 2.55", "off_its_site_Å": 0.04, "Bader_charge": -0.05, "moment_μB": 0.0}, "C": {"neighbours_Å": "6 Cu at 1.91", "Bader_charge": -0.92, "moment_μB": 0.0}}}, {"distance_Å": 4.03, "binding_energy_eV": {"r²SCAN": -0.006, "PBEsol": -0.007, "RPBE": -0.007}, "of_which_the_corrections_eV": {"for_images": -0.004, "to_the_densest_mesh": -0.022}, "r²SCAN": {"shared_neighbours": 1, "change_in_relaxation_volume_Å³": 0.0, "host's_largest_move_Å": 0.12, "Ni": {"neighbours_Å": "1 Cu at 2.46, 1 Cu at 2.49, 2 Cu at 2.50, 3 Cu at 2.51, 1 Cu at 2.52, 4 Cu at 2.54", "off_its_site_Å": 0.04, "Bader_charge": -0.07, "moment_μB": 0.0}, "C": {"neighbours_Å": "1 Cu at 1.90, 5 Cu at 1.91", "Bader_charge": -0.93, "moment_μB": 0.0}}}], "greatest_binding_energy_of_these_eV": {"r²SCAN": 0.527, "PBEsol": 0.508, "RPBE": 0.489}, "the_methods'_agreement": {"the_closest_form": "attracts in r²SCAN, PBEsol and RPBE", "each_method's_lowest_form": "attracts in r²SCAN, PBEsol and RPBE", "methods_that_prefer_another_form_than_r²SCAN's_by_over_0.02_eV": "none"}, "pairing_constant": {"about": "The number of pairs over the product of the lone guests' numbers, all three counted per host atom, in a dilute solution at equilibrium. It's summed over the listed forms that bind, each by its number of orientations, and has no vibrational or magnetic entropy, so it's good only to an order of magnitude at best. It's less sure where a lone guest rattles on its site, as F does in Cu, whose 24 orientations could as well count as one. The guests may not move fast enough to reach it.", "log10_at_100_°C": {"r²SCAN": 7.9, "PBEsol": 7.6, "RPBE": 7.4}, "log10_at_400_°C": {"r²SCAN": 4.7, "PBEsol": 4.6, "RPBE": 4.4}}, "atoms_near_r²SCAN's_lowest_pair_Å": "Ni 0.00 0.00 0.00; C 0.00 0.00 1.78; Cu 1.91 0.00 1.88; Cu -1.91 0.00 1.88; Cu 0.00 1.91 1.88; Cu 0.00 -1.91 1.88; Cu 0.00 0.00 3.73; Cu 1.80 0.00 -1.71; Cu -1.80 0.00 -1.71; Cu 0.00 1.80 -1.71; Cu 0.00 -1.80 -1.71; Cu 1.81 1.81 0.07; Cu -1.81 1.81 0.07; Cu 1.81 -1.81 0.07; Cu -1.81 -1.81 0.07; Cu 1.81 1.81 3.68; Cu -1.81 1.81 3.68; Cu 1.81 -1.81 3.68; Cu -1.81 -1.81 3.68", "doubts": ["Some of these results are doubtful; see the notes after them."], "notes_on_the_results": {"doubts": ["At 3.13 and 4.03 Å, the correction to the densest mesh is over half the size of r²SCAN's binding energy, and a denser one could change it again. The methods share that correction, so their agreement doesn't test it."]}, "run_times": ["a reference's energy against its size, by r²SCAN in VASP (1 atoms): 138 s on 32 vCPUs (AMD EPYC).", "a reference's energy against its size, by PBEsol in VASP (1 atoms): 50 s on 32 vCPUs (AMD EPYC).", "a reference's energy against its size, by RPBE in VASP (1 atoms): 55 s on 32 vCPUs (AMD EPYC).", "a relaxation by r²SCAN at the quick settings, in VASP, 9 runs (108 to 109 atoms): 539 to 2,849 s each on 32 vCPUs (AMD EPYC, Intel Xeon).", "the strained host, for its stiffness, by r²SCAN in VASP, 6 runs (1 atoms): 391 to 592 s each on 32 vCPUs (AMD EPYC).", "tests of the perfect cell for a distortion and a moment, by r²SCAN in VASP (108 atoms): 4,659 s on 32 vCPUs (AMD EPYC).", "a single point by r²SCAN at the final settings, and on a denser mesh with its density held, in VASP, 7 runs (108 to 109 atoms): 1,331 to 26,280 s each on 32 vCPUs (AMD EPYC, Intel Xeon).", "a search with the learned potential PET-MAD, 6 runs: 60 to 161 s each on 8 vCPUs (AMD EPYC, Intel Xeon).", "a single point by PBEsol at the final settings, in VASP, 6 runs (108 to 109 atoms): 366 to 1,866 s each on 32 vCPUs (AMD EPYC, Intel Xeon).", "a single point by RPBE at the final settings, in VASP, 6 runs (108 to 109 atoms): 449 to 3,223 s each on 32 vCPUs (AMD EPYC, Intel Xeon)."]}